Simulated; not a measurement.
{"formula": "Mo3P", "space_group": "I-42m", "property": "optical response and colour of a metal", "method": {"name": "r²SCAN", "program": "dft", "known_error": "In our tests on 21 metals, its reflectance near 633 nm missed the measured one by 4 percentage points in the median, but by 19 to 28 in copper, TiN and AuAl₂, and in an earlier test by 38 in VN."}, "notes": ["The spectrum is that of independent particles, without local fields or spin–orbit coupling. The free electrons' damping isn't calculated, but taken as 0.1 eV. The transitions between bands are smeared by 0.1 eV, and their lifetimes, which would smooth peaks and dips, are left out.", "A reflectance is a flat surface's at normal incidence, and the colour is that of its mirror reflection in daylight. They and ε are means over polarisations. The film is free-standing and has that mean ε, and the sunlight is AM1.5G. The sphere is far smaller than the wavelength, and a value for a range is a mean over photon energy.", "The lowest plasmon is taken as the first energy at which ε₁ rises through zero with an ε₂ under 2, or under 5 if that zero is sharp. The strongest peak of energy loss can lie far higher. Over 8 eV ε₁ often grazes zero, so the plasmon can be many eV wide, and another zero could have counted. Its energy hasn't been tested against measurement."], "structure": {"cell": {"a": 9.799, "c": 4.817}, "sites": [["Mo", "8f", 0.355, 0, 0], ["Mo", "8i", 0.0923, 0.0923, 0.2334], ["Mo", "8i", 0.2011, 0.2011, 0.7332], ["P", "8g", 0.2916, 0, 0.5]], "relaxed_in": "r²SCAN", "starting_structure": "a measured one from the Crystallography Open Database"}, "values": {"unscreened_plasma_energy_of_free_electrons_eV": 2.64, "least_unscreened_plasma_energy_over_polarisations_eV": 2.43, "polarisation_of_plasmon_and_onset": "along c", "lowest_plasmon_eV": 23.61, "interband_onset_eV": null, "reflectance_percent": {"450 nm": 59, "550 nm": 62, "633 nm": 62, "650 nm": 63}, "permittivity_at_633_nm": {"ε1": -1.6, "ε2": 33}, "interband_ε2": {"0.5 eV": 123, "0.75 eV": 71, "1 eV": 60, "1.25 eV": 56, "1.5 eV": 48, "2 eV": 33, "3 eV": 23, "5 eV": 12}, "plasmonic_quality_−ε1/ε2_at_633_nm": 0.05, "colour_CIELAB": {"L*": 83, "a*": -1, "b*": 2, "C*": 3}, "sunlight_absorbed_by_an_opaque_piece_percent": 35, "daylight_through_a_10_nm_film_percent": 13, "width_of_hyperbolic_range_eV": 0.0, "absorption_of_a_small_sphere_in_water_um2_per_um3": {"400 to 700 nm": 9.7, "700 to 1350 nm": 2.9}, "mean_interband_ε2_from_800_to_2500_nm": 66}, "ground_state": {"method": "r²SCAN", "program": "dft", "energy_above_hull_meV_per_atom": 0, "magnetic_order": "none"}, "notes_on_the_results": {"notes": ["The DFT code found the electrons' ground state again for the spectrum, with its own PAW datasets, at the structure that an earlier build had relaxed. The spectrum's ε₁ includes, at each photon energy, the part from the empty bands above those that are summed, and from the atoms' cores where their datasets allow that.", "The free electrons' plasma energy is 2.64 eV (2.4 across c and 3.0 along c). The plasmon is given for light polarised along c, where the crystal conducts best. That polarisation's ε₁ first rises through zero at 0.89 eV, but with an ε₂ of 57 that is too damped to count as a plasmon. The lowest zero that is sharp, or has little loss, is the plasmon at 23.61 eV.", "For light polarised along c, the ε₂ of the transitions between bands is already over 1 at 0.3 eV, the lowest energy that is looked at, so no onset is given. A clear window, in which it stays under 1 just above the plasmon, is looked for only where the plasmon lies under 5 eV.", "The absorption of a small sphere of it in water has no strong, clear peak between 0.5 and 5 eV, but rises to 45 μm² per μm³ by 5 eV. The sphere's plasmon needs ε₁ near −3.5 and a small ε₂.", "From 1.20 eV to 1.54 eV, ε₁ is negative for one polarisation and positive for another, and that is the widest of several such stretches. But to count as hyperbolic it has to be larger in size than ε₂ in both, and no such range is 0.05 eV wide. Within that stretch it comes nearest at 1.28 eV, where ε is 7.0 + 52i across c and −9.3 + 61i along c."]}, "run_times": {"this_property": ["r²SCAN single point with independent-particle optics (16 atoms, 320 k-points, 132 empty bands, k·p interpolation between 80 of the k-points): 1.8 min on 16 vCPUs (Intel Xeon)."]}}